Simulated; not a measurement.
{"formula": "Ti3Cu4Ga2", "space_group": "C2/m", "property": "magnetic ground state among collinear orders", "method": {"name": "r²SCAN", "program": "dft", "known_error": "On metals with no moment on V to Ni or in an f shell in our tests, it told rightly whether a magnet has a net moment or is an antiferromagnet in 4 of 7, gave moments to 7 of 18 that have no magnetic order, and made weak magnets' moments several times too large. Its competing phases and elements may have used any of our builds. Put on one zero, their energies agreed within 0.13 meV per atom in nine of ten, but about one magnetic run in fifty ended in another state."}, "notes": ["The moments are spins alone, and a site's is that within a sphere whose radius is about 0.4 of its atom's shortest bond.", "A label such as Ti2 counts that element's sites, in the structure's order.", "r²SCAN can give a metal moments that are too large, or that the real one lacks, and can choose the wrong order."], "caution": "Some of these results are doubtful; see the notes after them.", "values": {"magnetic_order": "antiferromagnetic", "kind_of_order_is_decided_in_this_method": true, "net_moment_μB_per_formula_unit": 0.0, "site_moments_μB": {"Ti2": [0.5, -0.5]}, "list_of_orders": [{"order": "spins opposed in none of the Ti2–Ti2 pairs at 2.69 Å, all of the Ti1–Ti2 pairs at 2.73 Å, all at 4.18 Å and none of the Ti2–Ti2 pairs at 4.96 Å", "energy_meV_per_magnetic_atom": 0}, {"order": "spins opposed in none of the Ti2–Ti2 pairs at 2.69 Å, all of the Ti1–Ti2 pairs at 2.73 Å, half at 4.18 Å and half of the Ti2–Ti2 pairs at 4.96 Å", "energy_meV_per_magnetic_atom": 0.4}, {"order": "spins opposed in none of the Ti2–Ti2 pairs at 2.69 Å, all of the Ti1–Ti2 pairs at 2.73 Å, none at 4.18 Å and all of the Ti2–Ti2 pairs at 4.96 Å", "energy_meV_per_magnetic_atom": 0.9}, {"order": "the ground state's order (spins opposed in all of the Ti2–Ti2 pairs at 2.69 Å and all at 4.96 Å)", "energy_meV_per_magnetic_atom": 2.8}]}, "structure": {"cell": {"a": 9.095, "b": 4.205, "c": 7.788, "beta": 122.95}, "sites": [["Ti", "2a", 0, 0, 0], ["Ti", "4i", 0.3304, 0, 0.3259], ["Cu", "4i", 0.055, 0, 0.3899], ["Cu", "4i", 0.2773, 0, 0.9441], ["Ga", "4i", 0.3902, 0, 0.722]], "relaxed_in": "r²SCAN", "starting_structure": "a calculated one from the Alexandria database"}, "ground_state": {"method": "r²SCAN", "program": "dft", "energy_above_hull_meV_per_atom": 32}, "notes_on_the_results": {"notes": ["By their coarse meshes of k-points, the list's energies can be several meV off.", "Spins are opposed in all of the Ti2–Ti2 pairs at 2.79 Å. The spins form alternating (001) layers, 2.3 to 4.3 Å apart.", "This is the lowest state found from 13 collinear starts. The list's distances and energies, per magnetic atom, are from rougher runs with fewer k-points, on the structure relaxed from parallel spins. With the two compared states relaxed and with the full k-points, this state lies 7.3 meV per magnetic atom below the state that parallel spins led to. The order that is lowest in the list ends 7.3 meV per magnetic atom above this one. Some spins of a parallel start turned over by themselves, so there is no relaxed parallel state to compare with. The list leaves out further states, from +7.1 up. The atoms that count as magnetic here are 2/3 of the Ti.", "This order ends lower than in the list, after a relaxation that shifts atoms by up to 0.05 Å."]}}